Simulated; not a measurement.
{"step": "HfH(NH2)Cl2* → HfH(NH2)Cl* + Cl*", "face": "HfN(100)", "about": "Part of a network of reactions for the thermal atomic layer deposition of HfN on itself. The slab was cut from the crystal at rev-vdW-DF2's lattice (a = 4.529 Å), and is 6.9 Å thick, with its lowest 50% of atoms held and Hf and N outermost. In rev-vdW-DF2 it had the lowest surface energy of 6 endings with the film's own formula, of 6 low-index faces that aren't polar, each in its smallest cell. In rev-vdW-DF2's tests of this slab with Cl, CO and an adatom, a finer k-mesh than the energies' moved an energy of adsorption by up to 0.02 eV (1.1%), a wider cell (where the site was the same) by 0.01 eV (0.6%), and more held layers by 0.07 eV (3.0%), where the percentages are of those energies' mean size. Its low work function can bring the program's warning of density in the vacuum, but 7.5 Å more vacuum moved the energies of NH₃, NH₂ and Br by at most 0.001 eV (0.1% of their binding). Vibrations are taken on a rigid slab, so by the reduced mass the stretch of a bond to one of its N, other than H's, can be a quarter or more too low.", "method": "Plane-wave PAW DFT in our DFT code. rev-vdW-DF2 made the structures and vibrations, from starts that learned potentials proposed, and r²SCAN+rVV10, optB88-vdW and RPBE are single points on those structures. optB88-vdW is close kin to rev-vdW-DF2, so their agreement shows little, and RPBE has no dispersion, so it binds large fragments too weakly. A star marks what is adsorbed. Each fragment is alone in its cell on a clean face, where a film that grows is crowded and rough. Energies are electronic, with no zero-point energy unless they say so. The slab is Hf40N40, with its lowest 40 atoms held, in a cell of 1.03 nm² by 22.5 Å, with a dipole correction. Its k-mesh is 2×2 shifted for structures and 3×3 for energies, which are extrapolated from a Gaussian smearing of 0.2 eV. Each energy had a search for lower electronic states. rev-vdW-DF2's also tested for a magnet, and the other methods have spin only where it found one. Wavenumbers are with the slab held still, so by the reduced mass the stretch of a bond to one of its atoms is too low, by up to about half where that atom is much the lighter. Reactants and products are each at their lowest found, and apart, from runs that aren't among those timed here. Atoms count as bonded within 1.22 times the sum of their covalent radii plus 0.1 Å, and hollows of different stacking aren't told apart.", "search": "The learned potential PET-MAD began 18 scans and 40 guesses with the bonds half made, and refined the lowest, which it also tried at 24 other places. Another learned potential climbed from 32 copies of the lowest tops. DFT tried 2 of the lowest paths, and a lower one may exist. Moves between sites and conformers are taken to be faster than the step. One calculator jumped between all these structures, which is the likely cause of any warning on its trajectory's energy.", "known_errors": ["Against 15 barriers of small molecules on Ru, Rh, Ir and NiAl, derived from measurements (three are those of functionals that match molecular beams, one of them RPBE), the mean absolute error was 0.41 eV (46% of the mean size) in rev-vdW-DF2, 0.50 (55%) in r²SCAN+rVV10, 0.35 (39%) in optB88-vdW and 0.16 (18%) in RPBE. On average rev-vdW-DF2 put the 7 from the gas 0.56 eV (77%) too low, the 5 splittings on the surface 0.29 eV (31%) too low and the 3 recombinations 0.28 eV (22%) too high. In rev-vdW-DF2, 29 differences between them of over 0.2 eV (0.87 on average) were 58% off, and 86% had the right sign. So rev-vdW-DF2 missed our pass mark (0.2 eV and 25%, with differences under 50% off and 85% right in sign). RPBE met it. Trends between faces are barely tested. No measured case had a halogen, a precursor or a large ligand, or was on Mo or a silicide.", "In all 26 whole reactions that were checked against tabulated enthalpies (of metal halides, carbonyls and RuO₄), all four methods put the way from the gaseous precursor to the film too far uphill, by a mean 1.6 to 1.9 eV a molecule (47% to 57% of the mean size). Their spread doesn't show this error, and how it's shared among the steps is unknown.", "A random 162 steps were searched again on PET-MAD alone, about three times as hard and from another seed. In rev-vdW-DF2 its top was over 0.1 eV lower (about 14% of a typical barrier) in 24, and that much higher in 11. Only 10 of the lower ones were converged saddles that lead to the products, and those were at most 0.5 eV lower.", "As a test of the program alone, VASP made r²SCAN+rVV10 single points on the same structures for 1099 steps of smaller fragments without spin. Its barriers differed from our DFT code's by a mean 0.004 eV (0.6% of their mean size), and by at most 0.03."], "outcome": "The top is a saddle that was converged on DFT's forces, with a negative curvature along its mode. DFT relaxations from its two sides gave the structures before and after it. Those could stop at 0.05 eV/Å, so either may be a shelf and no true minimum.", "top_above_the_reactants_eV": {"rev-vdW-DF2": 0.93, "r²SCAN+rVV10": 0.92, "optB88-vdW": 0.89, "RPBE": 0.88, "range": "0.05 eV, 6% of their mean size (0.04 eV without RPBE)"}, "reaction_energy_eV": {"rev-vdW-DF2": 0.75, "r²SCAN+rVV10": 0.66, "optB88-vdW": 0.68, "RPBE": 0.53, "range": "0.22 eV, 34% of their mean size (0.09 eV without RPBE)", "signs": "agree"}, "rates": {"about": "By transition-state theory, at kT/h over the highest in free energy of the top and the two sides, with no tunnelling, diffusion or count of equivalent paths. Where two fragments meet, a constant is per site, and is to be multiplied by both coverages. The adsorbate's atoms vibrate harmonically on a rigid slab, with imaginary modes and those under 50 cm⁻¹ raised to that, which understates the entropy of what is loosely bound.", "°C": [200, 300, 400], "forward": {"rev-vdW-DF2_zero_point_change_to_the_top_eV": -0.02, "rev-vdW-DF2_prefactor_over_the_top_at_300_°C_per_s": "6.4e+12", "log10_rate_constant_per_s": {"rev-vdW-DF2": [3.1, 4.8, 6.0], "r²SCAN+rVV10": [3.2, 4.9, 6.1], "optB88-vdW": [3.6, 5.2, 6.4], "RPBE": [3.7, 5.3, 6.4], "range": [0.6, 0.5, 0.4], "range_without_RPBE": [0.5, 0.4, 0.4]}}, "backward": {"rev-vdW-DF2_zero_point_change_to_the_top_eV": 0.01, "rev-vdW-DF2_prefactor_over_the_top_at_300_°C_per_s": "1.5e+12", "log10_rate_constant_per_s": {"rev-vdW-DF2": [10.1, 10.5, 10.7], "r²SCAN+rVV10": [9.3, 9.8, 10.1], "optB88-vdW": [9.9, 10.3, 10.6], "RPBE": [8.4, 9.1, 9.5], "range": [1.7, 1.4, 1.2], "range_without_RPBE": [0.8, 0.7, 0.6]}}}, "in_rev-vdW-DF2": {"apart": {"HfH(NH2)Cl2*": "Hf to 4 Hf and 1 N; Cl to 1 Hf (×2); H to 1 Hf; N to 1 Hf", "HfH(NH2)Cl*": "Hf to 4 Hf and 1 N; Cl to 1 Hf; H to 1 Hf; N to 1 Hf", "Cl*": "Cl to 1 Hf"}, "along_the_path": {"before": {"eV_against_the_top_on_the_structures_mesh": -0.92, "parting_Hf1–Cl3_Å": 2.53, "bonded": "Hf to 4 Hf and 1 N; Cl to 1 Hf (×2); H to 1 Hf; N to 1 Hf"}, "top": {"eV_against_the_top_on_the_structures_mesh": 0.0, "parting_Hf1–Cl3_Å": 3.78, "bonded": "Hf to 4 Hf and 1 N; Cl to 1 Hf; Cl to 2 Hf; H to 1 Hf; N to 1 Hf"}, "after": {"eV_against_the_top_on_the_structures_mesh": -0.17, "parting_Hf1–Cl3_Å": 4.97, "bonded": "Hf to 4 Hf and 1 N; Cl to 1 Hf (×2); H to 1 Hf; N to 1 Hf"}}, "at_the_top": {"bonds_to_the_slab_Å": {"Hf1–N(s)": [2.1], "Hf1–Hf(s)": [3.04, 3.09, 3.15, 3.21], "Cl2–Hf(s)": [2.7], "Cl3–Hf(s)": [2.67, 2.98], "H4–Hf(s)": [2.02], "N5–Hf(s)": [2.33]}, "own_bonds_Å": {"Hf1–Cl2": 2.48, "Hf1–H4": 1.93, "Hf1–N5": 2.16, "N5–H6": 1.03, "N5–H7": 1.03}, "bader_charge_e": -1.07, "bader_charges_e": {"Hf1": 1.64, "Cl2": -0.73, "Cl3": -0.75, "H4": -0.58, "N5": -1.35, "H6": 0.34, "H7": 0.36}, "work_function_eV": {"clean": 2.87, "with_it": 3.23}, "d_band_centre_of_the_bonded_atoms_when_clean_eV": 1.44, "largest_move_of_a_slab_atom_Å": 0.18, "wavenumbers_cm-1": "44i 75 77 89 113 134 143 162 199 280 306 485 488 512 625 674 1076 1417 1468 3320 3400", "structure_Å": "Hf1 0.00 0.00 2.07; Cl2 1.10 2.15 2.66; Cl3 2.53 -2.79 2.34; H4 -1.72 0.87 1.91; N5 -0.93 -1.93 2.31; H6 -1.83 -2.01 2.80; H7 -0.32 -2.69 2.65; Hf(s) 0.97 2.13 -0.04; Hf(s) 1.99 -1.01 0.01; Hf(s) -2.14 1.11 -0.05; Hf(s) -1.10 -2.00 -0.01; N(s) -0.10 0.08 -0.02; Hf(s) 2.95 -3.97 -0.02"}}, "run_times": ["a search for a fragment's poses with the learned potential PET-MAD (87 atoms): 500 s on 16 vCPUs (AMD EPYC).", "a search for a step's saddles with the learned potential PET-MAD (87 atoms): 370 s on 16 vCPUs (Intel Xeon).", "rev-vdW-DF2 search for a saddle and its ends in our DFT code, with the learned potential PET-MAD choosing the steps (87 atoms): 951 s on 16 vCPUs (AMD EPYC).", "rev-vdW-DF2 relaxation of a slab in our DFT code (80 atoms): 41 s on 16 vCPUs (AMD EPYC).", "rev-vdW-DF2 single point on a slab in our DFT code, with a search for lower electronic states, 3 runs (80 to 87 atoms): 29 to 773 s each on 16 vCPUs (AMD EPYC, Intel Xeon).", "r²SCAN+rVV10 single point on a slab in our DFT code, with a search for lower electronic states, 2 runs (80 to 87 atoms): 399 to 423 s each on 16 vCPUs (Intel Xeon).", "optB88-vdW single point on a slab in our DFT code, with a search for lower electronic states, 2 runs (80 to 87 atoms): 139 to 164 s each on 16 vCPUs (Intel Xeon).", "RPBE single point on a slab in our DFT code, with a search for lower electronic states, 2 runs (80 to 87 atoms): 51 to 71 s each on 16 vCPUs (AMD EPYC, Intel Xeon).", "searches for saddles and their ends with a learned potential, and not DFT (87 atoms): 19 s on one shared H100.", "rev-vdW-DF2 force constants of an adsorbate by finite differences in our DFT code, 2 runs (87 atoms): 414 to 558 s each on 16 vCPUs (AMD EPYC, Intel Xeon)."]}